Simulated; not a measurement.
{"formula": "LaYO3", "space_group": "Ibca", "property": "barrier to an ion's migration", "of": {"ion": "O", "charge": -2, "mechanism": "vacancy", "path": "the easiest"}, "method": {"name": "HSE06 in a supercell, on paths from nudged elastic bands in the learned potential PET-MAD", "program": "The DFT code, with UPET 0.3.1 and ASE 3.30 for the paths", "known_error": "In our tests on 21 barriers of charged defects in insulators, nearly all of them vacancies, HSE06 missed the measured one by 0.16 eV on average and was too low in 17, where r²SCAN missed by 0.13 eV."}, "notes": ["The barrier is the least energy, above the lowest form of one isolated vacancy, at which the hops that were found join into an endless path. The energy to make the vacancy, its binding to other defects, and zero-point motion are left out.", "The supercell has 80 atoms and repeats every 11.0 Å, with the crystal's lattice held. The vacancy is made by removing O²⁻, against a uniform background charge, so no polaron goes with it. The lattice is r²SCAN's, and HSE06's own could give another barrier. The potential has no notion of charge, so its own energies may be those of another charge.", "The potential's own figures and the hops' lengths come from structures that the learned potential PET-MAD relaxed and DFT didn't. The potential was trained on r²SCAN, and has no notion of charge.", "HSE06 samples the supercell's whole zone with one special k-point.", "The limiting hop is that of DFT's path, and needn't be the one that sets the potential's own barrier.", "Within one search, any second potential only recalculates the energies, with no atom moved, and its figures aren't given here.", "An element's sites are numbered in the order in which the structure lists them.", "The search follows a limited number of forms and hops, and can miss a lower path.", "Fixed settings of the search for hops, unless a run says otherwise: BFGS relaxes the defect's forms to 0.015 eV/Å or for 150 steps, whichever comes first. Each hop is first relaxed halfway along, in up to 5 of the roomiest ways past the atoms in between. Only hops that may bear on a barrier, and a few more, get a band, by one of those ways. Another way gets one only if its middle lies below that band's top, so a lower way can be missed. A band starts with 5 to 9 images between its ends, and has springs of 1 eV/Å² and the improved tangent. FIRE moves it to 0.3 eV/Å or for 25 steps, and then, with its top image climbing and looser limits for the others, to 0.04 eV/Å or for 80 steps. A band that passes a resting place is split there. A top image that hasn't settled is then moved on its own, by BFGS. A hop is given up if its ends relax to other places, if over 0.12 eV/Å is left on its top image, or if an atom jumps over 2.2 Å between images. In a larger cell BFGS relaxes each form and saddle to 0.01 eV/Å or for 110 steps, with a saddle kept from moving along its band. Any band still running 120 minutes into the search is stopped, and so is any relaxation at 180 minutes.", "Fixed settings of DFT's correction of a hop: it takes up to 10 quasi-Newton steps, which start from the potential's force constants and move no atom over 0.2 Å. They end once the next is predicted to change the energy by under 0.02 eV, or 0.06 after the last that is allowed, and that change is added. A saddle whose first forces reach 0.15 eV/Å (rms) is also tested by a step off it, if any step is left. HSE06 takes its own such steps after the semilocal functional's, from that one's geometry and force constants wherever it has settled the cell.", "The remaining notes are on the crystal's structure and ground state.", "The gap in r²SCAN is typically 20 to 30% too narrow, by our tests."], "caution": "Some of these results are doubtful; see the notes after them.", "structure": {"cell": {"a": 10.971, "b": 10.992, "c": 11.023}, "sites": [["La", "8a", 0, 0, 0], ["La", "8d", 0.25, 0.2236, 0], ["Y", "8c", 0.2182, 0, 0.25], ["Y", "8e", 0, 0.25, 0.2779], ["O", "16f", 0.098, 0.142, 0.1342], ["O", "16f", 0.1308, 0.1037, 0.8497], ["O", "16f", 0.1404, 0.1262, 0.3907]], "relaxed_in": "r²SCAN", "starting_structure": "an ordered model of a disordered alloy, made by putting other elements into a structure from the Materials Project or the Crystallography Open Database and relaxing it with the learned potential PET-OMat"}, "values": {"barrier_eV": 0.75, "path_crosses_the_crystal": "along a", "hops_calculated_in_DFT": [{"between": "O3 and O3", "length_Å": 3.41, "direction": "along ⟨101⟩", "saddle_above_the_lowest_form_eV": 0.49}, {"between": "the split form on O1/O1 and O3", "atoms_move_by_Å": [3.0, 1.66], "saddle_above_the_lowest_form_eV": 0.75}, {"between": "O1 and O3", "length_Å": 3.0, "saddle_above_the_lowest_form_eV": 0.77}, {"between": "the split form on O1/O1 and O3", "atoms_move_in_step": false, "atoms_move_by_Å": [2.87, 1.66], "saddle_above_the_lowest_form_eV": 0.79}, {"between": "O1 and O3", "length_Å": 2.87, "saddle_above_the_lowest_form_eV": 0.79}], "energy_above_the_lowest_form_eV": {"the split form on O1/O1": 0.0, "O1": 0.03, "O2": 0.09, "O3": 0.25}, "neighbours_of_the_ion_that_moves_farthest": {"at_the_limiting_saddle": "1 Y at 2.10 Å and 2 La at 2.21 to 2.46 Å", "nearest_other_atom_there": "O at 2.75 Å", "nearest_Y_there_had_they_not_moved": "1.87 Å", "nearest_Y_when_it_is_on_its_lattice_site": "2 at 2.25 to 2.40 Å"}, "by_the_learned_potential_alone": {"barrier_without_size_correction_eV": null, "energies_along_the_limiting_hop_without_size_correction_eV": [0.0, 0.11, 0.36, 0.71, 0.89, 0.58, 0.19], "limiting_hop_bows_by_Å": 0.6}}, "ground_state": {"method": "r²SCAN", "program": "dft", "energy_above_hull_meV_per_atom": 32, "magnetic_order": "none"}, "notes_on_the_results": {"notes": ["As the potential relaxes it in this supercell, without DFT, the vacancy is split, with one O between two empty sites, O1 and O1, that lie 3.20 Å apart (that O has 1 Y at 2.16 Å and 4 La at 2.79 to 2.88 Å). It is 0.15 eV higher at O1, 0.16 eV higher at O2 and 0.19 eV higher at O3.", "The barrier isn't corrected for the strain between the defect and its periodic copies, which is often worth 0.1 eV. The potential's correction, from a cell of 320 atoms (19.0 Å), wasn't applied, since its energies shift there against each other by up to 0.32 eV, which is more than strain would explain, so the cell's size may matter more than usual. By a sum over point charges, the charge's interaction with its copies makes the barrier too high by about 0.6 eV divided by the static permittivity, which wasn't calculated.", "For comparison, r²SCAN by the DFT code puts the limiting saddle 0.87 eV above the same form of the vacancy, in the same supercell, where HSE06 has 0.75.", "On the vacancy as r²SCAN had relaxed it, HSE06 found forces of 0.06 eV/Å (rms), for which the change from relaxing, under 0.02 eV, was only estimated. On the saddle as r²SCAN had relaxed it, HSE06 found forces of 0.06 eV/Å (rms), and took 1 step, which moved atoms by up to 0.12 Å.", "Of 33 candidate hops, the potential has a finished band for 21. With no correction for the cell's size, it has the limiting hop's top at 0.89 eV. The lowest hops that this calculation left to the potential are one from the split form on O1/O1 to O1, of 1.66 Å along ⟨221⟩, with its top at 0.16 eV; one from O2 to O2, of 3.17 Å along ⟨011⟩, at 0.91 eV; one from the split form on O1/O1 to O2, in which 2 atoms move, but not in step, by 3.01 and 1.66 Å, at 1.06 eV. Those with no finished band include one from O1 to O3, of 3.75 Å along ⟨101⟩, whose roughly relaxed middle lies at 1.33 eV.", "HSE06's barrier was sought only for the easiest path. In the semilocal functional, the easiest path takes 0.86 eV, and joining hops into one network in all three directions takes 0.87 eV, by a calculation that rests partly on structures which only the potential relaxed.", "The potential's own barrier has no value, since the vacancy's forms shift against each other by 0.32 eV between supercells of 80 and 320 atoms. Taken as they stand, its energies give 0.75 eV in this supercell.", "The remaining notes are on the crystal's structure and ground state.", "Another structure of this formula, one from the Materials Project in space group Pnma, lies 16 meV per atom below the crystal."]}, "run_times": {"this_property": ["HSE06 single point, 15 runs: from 20 s (40 atoms, 4 k-points) to 75 s (79 atoms, 1 k-point, charged cell) on 16 vCPUs (AMD EPYC), summing to 15 min.", "r²SCAN single point, 22 runs: from 12 s (40 atoms, 4 k-points) to 37 s (79 atoms, 1 k-point, charged cell) on 4 vCPUs (AMD EPYC), summing to 11 min.", "The learned potential PET-MAD, relaxations and nudged elastic bands for a vacancy's hops, then single points of the smaller cell in PET-OMat (79 atoms, at least 21 paths, minima and saddles relaxed again with 319 atoms): 15 min on 16 vCPUs (AMD EPYC).", "The learned potential PET-MAD, finite-difference Hessian to precondition DFT's steps, 9 runs (79 atoms): 47 s to 1.7 min each on 4 vCPUs, summing to 13 min.", "Together these used 9.8 vCPU-hours."]}}